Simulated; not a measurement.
{"formula": "MgBeH4", "space_group": "I4_1/amd", "property": "band gap", "method": {"name": "HSE06, without phonons or spin–orbit coupling, but for the values that name the coupling", "program": "dft", "known_error": "In our tests on crystals other than halides to which it gave 4 to 6 eV, HSE06 missed 14 measured band gaps by 0.4 eV on average, nearly always too narrow, and 28 edges of absorption by as much, either way."}, "notes": ["HSE06's band edges were sought on its k-mesh, at points where the ground state's bands lie at or near their edges, and where its own levels pointed to a narrower gap. So a place that symmetry doesn't fix is usually taken from those bands, and is only rough.", "Coordinates of k are in the reciprocal axes of the conventional cell."], "caution": "The crystal's structure or ground state is in some doubt; see the notes after the results.", "values": {"band_gap_eV": 5.07, "gap_type": "indirect", "valence_top_at": "zone-boundary point k = (1, 0, 0)", "conduction_bottom_at": "near k = (0.21, 0.21, 0)", "least_direct_gap_eV": 5.76, "least_direct_gap_at": "near k = (0.22, 0.22, 0)", "band_gap_with_spin_orbit_eV": 5.07}, "structure": {"origin_choice": 2, "cell": {"a": 6.111, "c": 5.27}, "sites": [["Mg", "4a", 0, 0.75, 0.125], ["Be", "4b", 0, 0.25, 0.375], ["H", "16h", 0, 0.0688, 0.2033]], "relaxed_in": "r²SCAN", "starting_structure": "a calculated one from the Alexandria database"}, "ground_state": {"method": "r²SCAN", "program": "dft", "energy_above_hull_meV_per_atom": 7, "band_gap_eV": 4.58, "magnetic_order": "none"}, "notes_on_the_results": {"notes": ["Spin–orbit coupling doesn't change the gap in r²SCAN on this structure, and so is taken not to change HSE06's.", "The remaining notes are on the crystal's structure and ground state.", "The crystal lies 7 meV per atom above another structure of this formula, one from our own calculations in space group Pnma."]}, "run_times": {"this_property": ["HSE06 single point with band energies (12 atoms, 45 k-points, bands at 4 k-points): 7 s on 16 vCPUs (Intel Xeon).", "r²SCAN+SOC single point with band energies (12 atoms, 5×5×5 k-mesh, with a search for the band edges over many further k-points): 5 s on 16 vCPUs (AMD EPYC).", "Together these used 3.2 vCPU-minutes.", "Of these, the runs added for a study of the band edges with spin–orbit coupling (methods run: r²SCAN+SOC) used 80 vCPU-seconds.", "A calculation may also rest on runs that weren't added for it."]}}